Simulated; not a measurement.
{"formula": "Ba2Ca2Zn", "space_group": "I4/mmm", "property": "plasma frequency and Fermi velocity", "method": {"name": "r²SCAN", "program": "The DFT code and BoltzTraP2 26.3.1", "known_error": "In our tests on 28 metals, its plasma frequencies missed the measured ones by 13% in the median and were mostly too high, most of all in the magnets Fe and FeSn, at 1.7 and 2.6 times the measured."}, "notes": ["BoltzTraP2 interpolated the bands from 641 irreducible k-points. The sums over the Fermi surface are at 300 K, without spin–orbit coupling. The plasma frequency is Drude's, unscreened. All electrons are taken to have one mean free path λ, which isn't calculated. Correlations that make electrons heavier are left out.", "These are the figures of the magnetic order that is given, and can change much with that order."], "caution": "The crystal's structure or ground state is in some doubt; see the notes after the results.", "structure": {"cell": {"a": 4.102, "c": 26.037}, "sites": [["Ba", "4e", 0, 0, 0.4263], ["Ca", "4e", 0, 0, 0.1991], ["Zn", "2a", 0, 0, 0]], "relaxed_in": "r²SCAN", "starting_structure": "a calculated one from the Alexandria database"}, "values": {"plasma_frequency_eV": 2.9, "rms_fermi_velocity_1e5_m_per_s": 4.3, "resistivity_times_mean_free_path_1e-16_ohm_m2": 26.5, "lowest_plasma_frequency_eV": 2.0, "highest_plasma_frequency_eV": 3.26, "resistivity_times_mean_free_path_along_best_axis_1e-16_ohm_m2": 21.0, "resistivity_times_mean_free_path_along_worst_axis_1e-16_ohm_m2": 56.9, "spin_polarisation_of_current_percent": -13}, "ground_state": {"method": "r²SCAN", "program": "dft", "energy_above_hull_meV_per_atom": 28, "magnetic_order": "ferromagnetic", "kind_of_order_is_decided_in_this_method": false}, "notes_on_the_results": {"notes": ["The plasma frequency is 3.26 eV in the ab plane and 2.00 along c, with a root mean square of 2.90.", "The resistivity times λ is 21.0 × 10⁻¹⁶ Ω m² in the ab plane and 56.9 along c, with a harmonic mean of 26.5.", "The mean plasma frequency is 1.91 eV for the majority spin and 2.18 eV for the minority spin, which add in squares. In these sums the two spins have 0.33 and 0.44 states per eV and atom, with root-mean-square velocities of 4.33 and 4.27 × 10⁵ m/s. With one relaxation time, the current's spin polarisation is 13%, in favour of the minority spin.", "The remaining notes are on the crystal's structure and ground state.", "The magnetic order is undecided, since no order with opposed spins was tried. DFT often gives a metal weak moments that the real one lacks, so this one's may not be real."]}, "run_times": {"this_property": ["r²SCAN single point with band energies (5 atoms, 400 k-points, bands at 45 k-points, spin-polarised): 48 s on 4 vCPUs (AMD EPYC).", "r²SCAN single point with band energies, 6 runs (5 atoms, 400 k-points, spin-polarised): from 21 s (bands at 106 k-points) to 30 s (bands at 641 k-points) on 16 vCPUs (AMD EPYC), summing to 2.4 min.", "BoltzTraP2, band interpolation and Boltzmann transport, 4 runs (5 atoms, 10 bands): from 3 s (45 irreducible k-points) to 7 s (641 irreducible k-points) on 4 vCPUs (AMD EPYC), summing to 19 s.", "Together these used 43 vCPU-minutes."]}}